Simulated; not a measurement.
{"formula": "Ba(ClO3)2·H2O", "space_group": "C2/c", "property": "point defect", "of": {"defect": "Na on Ba's site"}, "method": {"name": "r²SCAN supercell at one k-point, searched from several starting structures in PBEsol, corrected for its size, and set against HSE06's band edges", "program": "VASP 6.6.1, with our DFT code for the band edges and the permittivity, and pydefect 0.10.1 for the correction", "known_error": "Twenty-four acceptors' levels were 0.26 eV from measured ones on average, and mostly too deep; formation energies were 0.5 eV off for Schottky and Frenkel pairs, nearly all in halides, and a like calculation of neutral oxygen vacancies was 0.8 eV off."}, "notes": ["Charges from +1 to −1 were calculated, in a supercell of 96 atoms whose images lie 11.9 Å apart. There, at one mean-value k-point, away from Γ, VASP relaxed eleven defect structures with PBEsol, and then, with r²SCAN, the best at each charge that the defect held. A relaxation stops, often at its first step in the second functional, once it is predicted to gain under 4 meV more in the first or 8 meV in the second, and that gain is counted. One that runs out of steps may have up to 50 meV left. The size correction (after Kumagai and Oba) uses a static permittivity of 6.2 to 7.9 by axis.", "Only the nearest neighbours are listed, so longer bonds may be left out.", "The remaining notes are on the crystal's structure and ground state.", "The gap in r²SCAN is typically 20 to 30% too narrow, by our tests."], "caution": "Some of these results are doubtful; see the notes after them.", "structure": {"cell": {"a": 12.572, "b": 7.858, "c": 8.922, "beta": 131.6}, "sites": [["Ba", "4e", 0, 0.1441, 0.25], ["H", "8f", 0.0419, 0.2715, 0.8651], ["Cl", "8f", 0.1953, 0.4755, 0.6928], ["O", "4e", 0, 0.8008, 0.25], ["O", "8f", 0.1153, 0.3605, 0.1191], ["O", "8f", 0.1523, 0.0174, 0.6364], ["O", "8f", 0.191, 0.4106, 0.5306]], "relaxed_in": "r²SCAN", "starting_structure": "a measured one from the Crystallography Open Database"}, "values": {"stable_charges": null, "transition_levels": null, "formation_energy_with_fermi_level_at_valence_band_top_eV": null, "formation_energy_with_fermi_level_in_mid_gap_eV": null}, "ground_state": {"method": "r²SCAN", "program": "our DFT code", "energy_above_hull_meV_per_atom": 97, "magnetic_order": "none"}, "notes_on_the_results": {"notes": ["The band edges are HSE06's, by our DFT code, 7.1 eV apart. Aligned by the mean electrostatic potential, HSE06's valence-band top lies 0.79 eV below r²SCAN's, and its conduction-band bottom 0.47 eV above r²SCAN's, whose gap is 5.84 eV with the supercell's settings. Unless it is said below, a deep level stays put while those edges move, so its depth changes by that edge's shift.", "The defect's levels aren't settled, since at a charge of +1 and −1 a run didn't finish or didn't settle.", "The study goes on without counting those runs of the defect, so none of the numbers below is settled. As the Fermi level rises through the gap, the defect's charge goes from 0 to −1. (0/−1) lies 2.00 eV above the valence-band top and 5.10 eV below the conduction-band bottom: its hole traps itself on and around one O (one with 1 Ba and 1 Cl neighbours). That comes from the closed shell's own orbital, counted from the band edge, which avoids the self-interaction that spreads such a carrier. This level moves with that edge, so HSE06's shift is no part of its depth. In our tests a carrier that spreads this far over its neighbours came out 0.2 to 0.3 eV too deep in a cell of the usual size.", "At a charge of −1, it has 6 O at 2.27 to 3.04 Å, where Ba had 11 O at 2.70 to 3.00 Å (of which 5 O are now 3.16 to 3.59 Å away), and lies 0.6 Å off the site. At a charge of 0 the defect has the trapped hole. 26% of its orbital is on one O, with 25% on one Cl and 45% in all on two more O nearby. The first O's bond to Cl, of 1.48 Å, shortens by 0.05 Å, and its bond to Ba, of 2.79 Å, lengthens by 0.08 Å. The angle between those two bonds opens from 133° to 142°. Farther out, one O at 3.10 Å moves most, by 0.68 Å.", "Formation energy, not settled: 0.17 eV with the Fermi level in mid-gap (1.72 eV at the valence-band top and −3.38 eV at the conduction-band bottom), with chemical potentials, counted from the elements at 0 K, of −3.25 eV for Na and −6.97 eV for Ba, in equilibrium with solid BaCl₂ from the Materials Project, solid BaCl₂·2H₂O from the Materials Project, solid NaCl from the Materials Project and solid Ba(OH)Cl·2H₂O from the Materials Project. By these energies the crystal can't form from Cl₂, H₂ and O₂ at 1000 K and 1 bar (−1.20 eV for Cl, −0.71 eV for H and −1.10 eV for O), so, of the growths that its competing phases allow, the one that needs the least of those gases is taken, whether or not it is the best. Where the energy is below zero, the defect would form until it had moved the Fermi level. These energies put the crystal 82 meV per atom above its competing phases of other formulas, so it is taken as level with them, which narrows the chemical potentials' range or fixes them.", "At a charge of 0 the defect can capture an electron from the conduction-band bottom, which frees 5.10 eV. Its luminescence isn't settled, since its levels aren't, so these numbers are only for information. The atoms then move, by 5.7 amu^½ Å in mass-weighted distance, and give 1.55 eV to phonons, so the emission peaks at 3.55 eV. Of that relaxation, 0.38 eV is the correction for the cell's size, mostly for the ions' polarisation beyond it. The motion and its forces are only those within the cell. By the forces that set off that motion, the phonons' mean energy is 88 meV, and so the Huang–Rhys factor is 18. That makes the band 0.87 eV wide at half its height in the cold, and 0.90 eV at 300 K. The two states' parabolas cross 2.0 eV up, which is the classical barrier to capture without light. Any error in HSE06's gap passes into these energies.", "At a charge of +1 and −1 at least one starting structure didn't settle, or rearranged the whole cell, and is left out.", "These further numbers aren't settled. A state at a charge of +1 isn't counted, since this method can't put a further, loosely held hole on the same footing as the trapped first one. If it is counted, then by r²SCAN's own states, at +1, 0 and −1, without the trapped one, (+1/−1) lies 0.99 eV above the valence-band top."]}, "run_times": {"this_property": ["Our DFT code, r²SCAN single point (24 atoms, 3×3×3 k-mesh): 10 s on 4 vCPUs (Intel Xeon).", "Our DFT code, HSE06 single point with band energies (24 atoms, 16 k-points, bands at 4 k-points): 65 s on 16 vCPUs (AMD EPYC).", "Our DFT code, r²SCAN single point with band energies (24 atoms, 60 k-points, bands at 4 k-points): 9 s on 16 vCPUs (Intel Xeon).", "Our DFT code, r²SCAN DFPT Γ-point phonons, permittivity and Born charges with their ground state (24 atoms, 3×3×3 k-mesh, further k-points of its own for the field's response): 28 s on 16 vCPUs (AMD EPYC).", "pydefect, finite-size charge corrections, 23 runs: 2 to 3 s each on 4 vCPUs (AMD EPYC), summing to 59 s.", "Its runs, timed or not, include those on the perfect crystal, and any on an element, but not those behind its hull of competing phases."]}}